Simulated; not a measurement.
{"formula": "TmMnGe", "space_group": "P-62m", "property": "surface energy and work function", "of": {"face": "(1 1 -2 0)", "terminations": ["Mn, with 2 Tm at 0.16 Å beneath it as cut", "2 Mn, with 3 Ge at 0.84 Å beneath it as cut"]}, "method": {"name": "r²SCAN on a slab", "program": "our DFT code", "known_error": "In our r²SCAN tests on four faces of Fe and Ni, work functions were 0.25 to 1.0 eV too low, and Fe's mean surface energy matched measurement; other magnets' are untested."}, "notes": ["The slab was started in the crystal's magnetic order, and no other was tried at the face.", "The surface stress is rough: in our test on one face of a metal, it went from 0.8 to 1.9 N/m with the mesh and the thickness.", "The moments are sizes, for each element's outermost atoms, however deep those lie. Each is within a sphere whose radius is about 0.4 of its atom's shortest bond, so a change in that bond at the face changes the value by that alone.", "The cut breaks 20.3 Tm–Mn (3.14 to 3.29 Å), 10.2 Tm–Ge (2.90 to 2.94 Å), 8.1 Mn–Ge (2.65 to 2.83 Å) and 8.1 Tm–Tm (3.57 to 3.65 Å) bonds per nm², for the two new faces together.", "The slab's two sides differ, so its energy and stress are their means, and any pair of numbers is in the order of the terminations.", "The slab is bare and stoichiometric. A learned potential (PET-OMat) chose its cut and starting positions, from which r²SCAN relaxed it, with its middle held. A reconstruction may have been missed, and no other thickness was tried.", "The remaining notes are on the crystal's structure and ground state.", "A real form can lie above another if it is made at high pressure or temperature. DFT can also misrank two forms, as r²SCAN puts rutile above anatase, and hcp Co above bcc.", "Tm is calculated as trivalent, with its 4f electrons held in the core, so their moment and levels are left out. Its PAW file is pslibrary's, regenerated with an added f projector that was set by agreement with VASP.", "r²SCAN can give a metal moments that are too large, or that the real one lacks, and can choose the wrong order.", "r²SCAN's large moments on Mn made several metals' volumes over 5% too large in our tests."], "caution": "The crystal's structure or ground state is in some doubt; see the notes after the results.", "structure": {"cell": {"a": 6.958, "c": 4.096}, "sites": [["Tm", "3f", 0.416, 0, 0], ["Mn", "3g", 0.7626, 0, 0.5], ["Ge", "1a", 0, 0, 0], ["Ge", "2d", "1/3", "2/3", 0.5]], "relaxed_in": "r²SCAN", "starting_structure": "a measured one from the Crystallography Open Database", "slab": {"atoms": 36, "thickness_A": 14.0, "surface_cell": {"a": 4.1, "b": 12.01, "gamma": 90.0}}}, "values": {"mean_surface_energy_J_per_m2": 1.41, "work_function_eV": [3.24, 3.73], "mean_tensile_surface_stress_averaged_over_directions_N_per_m": 0.7, "outer_atoms_move_out_from_slab_middle_A": [{"Mn": -0.04}, {"Mn": -0.17}], "moment_within_spheres_of_topmost_atoms_μB": [{"Mn": 4.12}, {"Mn": 4.04}], "their_moment_within_spheres_in_the_crystal_μB": [{"Mn": 3.75}, {"Mn": 3.71}]}, "ground_state": {"method": "r²SCAN", "program": "our DFT code", "energy_above_hull_meV_per_atom": 13, "magnetic_order_without_4f_moments": "antiferromagnetic"}, "notes_on_the_results": {"notes": ["The remaining notes are on the crystal's structure and ground state.", "The crystal lies 13 meV per atom above another structure of this formula, a measured one (COD 1533959) in space group Pnma.", "In its magnetic order, a distortion strains the crystal by up to 1.4% and shifts atoms by up to 0.04 Å, which is averaged out in the structure that is given."]}, "run_times": {"this_property": ["The learned potential PET-OMat, first guess at the structure, which DFT may not use (18 atoms): 6 s on 4 vCPUs (AMD EPYC).", "The learned potential PET-OMat, screening and relaxations of candidate slabs, 4 runs (at most 96 atoms): from 23 s (1 face) to 2.3 min (9 faces) on 16 vCPUs, summing to 4.7 min.", "Our DFT code, r²SCAN relaxation in a fixed cell, 4 runs (spin-polarised, cell with vacuum): from 38 s (18 atoms, 54 k-points, 5 steps) to 14 min (54 atoms, 18 k-points, 7 steps) on 16 vCPUs, summing to 23 min.", "Our DFT code, r²SCAN single point, 7 runs (spin-polarised): from 64 s (18 atoms, 112 k-points, cell with vacuum) to 11 min (54 atoms, 40 k-points, cell with vacuum) on 16 vCPUs, summing to 34 min.", "Together these used 16 vCPU-hours.", "These runs were for 4 cuts of its faces together."]}}